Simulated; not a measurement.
{"title": "Fe dissolved in Mo₃Si", "series": ["Fe in silicides, between the sites", "Fe in silicides, on a metal's site", "Fe in silicides, on a non-metal's site", "Guests in Mo₃Si, between the sites", "Guests in Mo₃Si, on the Mo site", "Guests in Mo₃Si, on the Si site"], "method": "Plane-wave PAW DFT in our DFT code, in a neutral periodic cell of the ideal crystal, of fixed size, at 0 K, with no zero-point energy or spin–orbit coupling. The learned potential PET-MAD-S 1.6 proposed starting structures, and gives none of the values. r²SCAN relaxed them with quicker settings: a 2×2×2 k-mesh, a smearing of 0.2 eV, coarser grids, larger cores for a host's late metals, and plane waves that fade out around 390 eV. r²SCAN's energies are single points at those structures, on a 5×5×5 mesh (interpolated from a coarser one) with that cutoff at 510 eV and a search for lower electronic and magnetic states, and are extrapolated from a smearing of 0.1 eV to none. PBEsol, RPBE and optB86b-vdW gave single points on the coarse mesh, with spin only where r²SCAN has moments and with those structures stretched to each one's own lattice, and take r²SCAN's correction for the mesh.", "definitions": "A solution energy is that of putting one guest atom in the crystal, and is positive where that costs energy. The guest comes from body-centred cubic Fe, whose atoms' moments, in μB, are 2.6 in r²SCAN, 2.1 in PBEsol, 2.2 in RPBE and 2.1 in optB86b-vdW. A removed host atom goes to a reservoir at either of two limits. Each is where the host meets that pure element (body-centred cubic Mo; diamond-cubic Si) or, if that comes first, where the other element's vacancies cost nothing. Each method has its own limits, which are named as in r²SCAN. These are outer bounds, which ignore antisites, the host's other compounds and any that the guest would form. A relaxation volume is by how much the defect would swell a free crystal, from the cell's pressure. The strain energy is roughly what that swelling would take off the solution energy, and hasn't been taken off. A route's highest saddle includes the making of any vacancy, and so is its activation energy in equilibrium, along its easiest direction. Routes and sites that aren't listed aren't compared, and may be lower.", "known_errors": "These solution energies haven't been checked against measurements. Interstitials' barriers in compounds haven't been checked against measurements. In compounds, activation energies were on average 51% off the measured ones, and 9 of 10 were too high. That misses our mark for the values. In tests, a final mesh 1.6 times as dense moved 9 solution energies by 0.03 eV on average (0.9% of their size, and 0.06 eV at most). Cells of twice the size moved 15 solution energies by 0.05 eV on average (1.4% of their size, and 0.19 eV at most). VASP in our DFT code's place moved 9 solution energies by 0.01 eV on average (0.3% of their size, and 0.03 eV at most).", "doubts": ["Some of these results are doubtful; see the notes after them."], "host": {"name": "Mo₃Si", "structure": "Cr₃Si type (A15)", "space_group": "Pm-3n (223)", "r²SCAN lattice constants, Å": [4.884, 4.884, 4.884], "r²SCAN bulk modulus, GPa": 264, "supercell": "128 sites, at least 13.81 Å from their images", "formation energy, eV per atom": {"r²SCAN": -0.33, "PBEsol": -0.37, "RPBE": -0.31, "optB86b-vdW": -0.31}, "r²SCAN mean Bader charges, e": {"Mo": 0.2, "Si": -0.62}, "r²SCAN chemical potentials, in eV from the pure elements'": {"Mo-rich": {"Mo": 0.0, "Si": -1.32}, "Si-rich": {"Mo": -0.44, "Si": 0.0}}}, "sites": {"on the Mo site": {"solution energy, eV": {"against pure Mo": {"r²SCAN": 1.07, "PBEsol": 0.88, "RPBE": 0.84, "optB86b-vdW": 0.86}, "Mo-rich": {"r²SCAN": 1.07, "PBEsol": 0.88, "RPBE": 0.84, "optB86b-vdW": 0.86}, "Si-rich": {"r²SCAN": 0.63, "PBEsol": 0.38, "RPBE": 0.44, "optB86b-vdW": 0.45}}, "agreement": "r²SCAN, PBEsol, RPBE and optB86b-vdW put its value against pure Mo from 0.84 to 1.07 eV, a spread of 21% of r²SCAN's value.", "in r²SCAN": {"guest's nearest atoms' distances, Å": {"Mo": [2.43, 2.43, 2.98, 2.98, 2.98, 2.98, 2.98, 2.98, 2.98, 2.98], "Si": [2.68, 2.68, 2.68, 2.69]}, "guest's Bader charge, e": 0.21, "guest's Bader volume, Å³": 11.4, "guest's moment, μB": 2.53, "relaxation volume, Å³": -2.7, "guest's moment in the other methods, μB": {"PBEsol": 1.33, "RPBE": 1.88, "optB86b-vdW": 1.53}, "those distances in the perfect crystal, Å": {"Mo": [2.44, 2.44, 2.99, 2.99, 2.99, 2.99, 2.99, 2.99, 2.99, 2.99], "Si": [2.73, 2.73, 2.73, 2.73]}, "guest's distance from the site, Å": 0.0, "largest move of a host atom, Å": 0.05, "strain energy of the fixed cell, eV": 0.0, "atoms around the guest (x y z from it, Å)": "Mo -2.43 0.00 0.00; Mo 2.43 0.00 0.00; Si -1.20 0.00 2.40; Si -1.20 0.00 -2.40; Si 1.21 -2.40 0.00; Si 1.21 2.40 0.00; Mo -1.22 -2.43 -1.22; Mo -1.22 -2.43 1.22; Mo -1.22 2.43 1.22; Mo -1.22 2.43 -1.22; Mo 1.23 -1.22 2.43; Mo 1.23 -1.22 -2.43; Mo 1.23 1.22 -2.43; Mo 1.23 1.22 2.43"}}, "on the Si site": {"solution energy, eV": {"against pure Si": {"r²SCAN": 1.66, "PBEsol": 1.76, "RPBE": 1.49, "optB86b-vdW": 1.53}, "Mo-rich": {"r²SCAN": 0.34, "PBEsol": 0.28, "RPBE": 0.26, "optB86b-vdW": 0.31}, "Si-rich": {"r²SCAN": 1.66, "PBEsol": 1.76, "RPBE": 1.49, "optB86b-vdW": 1.53}}, "agreement": "r²SCAN, PBEsol, RPBE and optB86b-vdW put its value against pure Si from 1.49 to 1.76 eV, a spread of 16% of r²SCAN's value.", "in r²SCAN": {"guest's nearest atoms' distances, Å": {"Mo": [2.73, 2.73, 2.73, 2.73, 2.73, 2.74, 2.74, 2.74, 2.74, 2.74, 2.74, 2.74]}, "guest's Bader charge, e": -0.1, "guest's Bader volume, Å³": 12.1, "guest's moment, μB": 2.79, "relaxation volume, Å³": 1.2, "those distances in the perfect crystal, Å": {"Mo": [2.73, 2.73, 2.73, 2.73, 2.73, 2.73, 2.73, 2.73, 2.73, 2.73, 2.73, 2.73]}, "guest's distance from the site, Å": 0.0, "largest move of a host atom, Å": 0.01, "strain energy of the fixed cell, eV": 0.0, "atoms around the guest (x y z from it, Å)": "Mo -2.45 -1.22 0.00; Mo 2.45 1.22 0.00; Mo 1.22 0.00 2.45; Mo -1.22 0.00 2.45; Mo -1.22 0.00 -2.45; Mo 1.22 0.00 -2.45; Mo -2.45 1.22 0.00; Mo 2.45 -1.22 0.00; Mo 0.00 -2.45 1.22; Mo 0.00 2.45 -1.22; Mo 0.00 2.45 1.22; Mo 0.00 -2.45 -1.22"}}, "added, as an interstitial": {"solution energy, eV": {"r²SCAN": 5.28, "PBEsol": 4.63, "RPBE": 4.53, "optB86b-vdW": 4.46}, "agreement": "r²SCAN, PBEsol, RPBE and optB86b-vdW put it from 4.46 to 5.28 eV, a spread of 16% of r²SCAN's value.", "in r²SCAN": {"form": "The guest lies off the sites, 1.72 Å from the nearest.", "guest's nearest atoms' distances, Å": {"Mo": [2.17, 2.17, 2.17], "Si": [2.25, 2.25]}, "guest's Bader charge, e": -0.68, "guest's Bader volume, Å³": 11.4, "guest's moment, μB": 0.0, "relaxation volume, Å³": 16.5, "atoms around the guest (x y z from it, Å)": "Mo 1.53 0.00 1.53; Mo -1.53 -1.53 0.00; Mo 0.00 1.53 -1.54; Si 1.30 -1.29 -1.30; Si -1.30 1.30 1.30; Mo 1.22 -2.41 1.22; Mo -1.21 -1.22 2.42; Mo -2.41 1.22 -1.22; Mo -1.22 -1.21 -2.42; Mo 1.23 2.42 1.22; Mo 2.42 1.23 -1.22", "strain energy of the fixed cell, eV": 0.12}}}, "compared": {"Mo-rich": {"lowest of these sites": {"r²SCAN": "Si site", "PBEsol": "Si site", "RPBE": "Si site", "optB86b-vdW": "Si site"}, "each route's highest saddle over the guest on its lowest site, eV": {"as an interstitial": {"r²SCAN": 5.86, "PBEsol": 5.31, "RPBE": 5.17, "optB86b-vdW": 5.08}, "by Mo vacancies": {"r²SCAN": 5.23, "PBEsol": 5.05, "RPBE": 4.61, "optB86b-vdW": 4.71}}, "lowest of these routes": {"r²SCAN": "by Mo vacancies", "PBEsol": "by Mo vacancies", "RPBE": "by Mo vacancies", "optB86b-vdW": "by Mo vacancies"}}, "Si-rich": {"lowest of these sites": {"r²SCAN": "Mo site", "PBEsol": "Mo site", "RPBE": "Mo site", "optB86b-vdW": "Mo site"}, "each route's highest saddle over the guest on its lowest site, eV": {"as an interstitial": {"r²SCAN": 5.57, "PBEsol": 5.2, "RPBE": 4.99, "optB86b-vdW": 4.93}, "by Mo vacancies": {"r²SCAN": 4.06, "PBEsol": 3.96, "RPBE": 3.62, "optB86b-vdW": 3.75}}, "lowest of these routes": {"r²SCAN": "by Mo vacancies", "PBEsol": "by Mo vacancies", "RPBE": "by Mo vacancies", "optB86b-vdW": "by Mo vacancies"}}}, "notes_on_the_results": {"doubts": ["The route by Mo vacancies has doubts, which its own record lists."]}, "run_times": ["r²SCAN relaxation of the perfect supercell, in our DFT code (128 atoms): 153 s on 16 vCPUs (Intel Xeon).", "r²SCAN single points at the full cutoff, on the fine mesh with a search for lower electronic states, and on the coarse mesh, in our DFT code, 5 runs (128 to 129 atoms): 35 to 55 s each on one H100.", "single points in PBEsol, RPBE, optB86b-vdW, in our DFT code, 4 runs (128 to 129 atoms): 14 to 57 s each on one H100.", "relaxations of a reference crystal or molecule in each functional, in our DFT code, 8 runs (1 to 8 atoms): 6 to 30 s each on 8 vCPUs (AMD EPYC).", "a search for single sites' forms with the learned potential PET-MAD-S 1.6, which only proposes structures, 2 runs (128 atoms): 110 to 116 s each on 4 vCPUs (AMD EPYC).", "r²SCAN relaxations of one site, in our DFT code, 2 runs (128 atoms): 417 to 553 s each on 8 vCPUs (AMD EPYC 9755).", "a search for forms and paths with the learned potential PET-MAD-S 1.6, which only proposes structures (129 atoms): 1,084 s on 8 vCPUs (AMD EPYC).", "a stretch of the search for the lowest path, which is many r²SCAN relaxations and elastic bands, in our DFT code (129 atoms): 420 s on one H100."]}